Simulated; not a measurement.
{"formula": "Sc2Au4ZnAl", "space_group": "R-3m", "property": "Bader charges", "method": {"name": "r²SCAN, with Bader's analysis of the density", "program": "our DFT code", "known_error": "In our tests on over 100 crystals, our DFT code's and VASP's mean charges of an element differed by 0.01 e in the median, and by about 0.3 e at most, in perchlorates, where our DFT code's match a calculation with all the electrons."}, "notes": ["Sites are numbered by element in the order of the structure's list, and are given only where an element's atoms differ by 0.05 e or more.", "A Bader charge is not an oxidation state: in a salt it's usually smaller, and in an alloy it also counts how the atoms share the space.", "Our own script averages the atoms' charges, and gives any maximum of the density on a bond between two like atoms of a non-metal or metalloid to those atoms.", "Electrons between the atoms, as in an electride, count as an atom's unless the density has a maximum there.", "The values leave out spin–orbit coupling."], "values": {"mean_charges_e": {"Sc": 1.67, "Au": -1.3, "Zn": 0.36, "Al": 1.52}, "charges_of_unlike_sites_e": {"Au1": -1.38, "Au2": -1.22}, "mean_basin_volumes_Å3": {"Sc": 10.2, "Au": 24.2, "Zn": 13.7, "Al": 9.0}}, "structure": {"cell": {"a": 4.621, "c": 22.685}, "sites": [["Sc", "6c", 0, 0, 0.2522], ["Au", "6c", 0, 0, 0.1276], ["Au", "6c", 0, 0, 0.3776], ["Zn", "3a", 0, 0, 0], ["Al", "3b", 0, 0, 0.5]], "relaxed_in": "r²SCAN", "starting_structure": "a calculated one from the Alexandria database"}, "ground_state": {"method": "r²SCAN", "program": "our DFT code", "energy_above_hull_meV_per_atom": 30, "magnetic_order": "none"}, "run_times": {"this_property": ["Our DFT code, r²SCAN single point with Bader charges (8 atoms, 784 k-points): 24 s on 4 vCPUs (AMD EPYC)."]}}